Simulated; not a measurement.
{"formula": "Cs2ReO3Cl3", "space_group": "Pnma", "property": "surface energy and band edges", "of": {"face": "(1 0 0)", "termination": "Cs, with O at 0.48 Å beneath it as cut"}, "method": {"name": "r²SCAN+rVV10 on a slab, with HSE06 for the band edges that are marked so", "program": "dft", "known_error": "In our tests on ten faces, ionisation energies were on average 0.4 eV off in HSE06 and 0.8 in r²SCAN, and up to 1.1 and 1.7 too low (MgO), and seven faces' affinities 0.3 and 0.4 eV off on average, and up to 0.9 and 1.2; the surface energy is untested."}, "notes": ["The band edges are the crystal's own, and leave out the face's states in the gap.", "The cut breaks 7.0 Cs–Cl (3.43 to 3.46 Å) and 4.6 Cs–O (3.09 Å) bonds per nm², for the two new faces together.", "The slab is bare and stoichiometric. A learned potential (PET-OMat) chose its cut and starting positions, from which r²SCAN+rVV10 relaxed it, with its middle held. A reconstruction may have been missed.", "The values leave out spin–orbit coupling.", "The remaining notes are on the crystal's structure and ground state.", "The gap in r²SCAN+rVV10 is typically 20 to 30% too narrow, by our tests."], "structure": {"cell": {"a": 10.477, "b": 6.896, "c": 12.474}, "sites": [["Cs", "4c", 0.0365, 0.25, 0.1783], ["Cs", "4c", 0.3406, 0.25, 0.9086], ["Re", "4c", 0.3136, 0.25, 0.5658], ["O", "4c", 0.4174, 0.25, 0.6723], ["O", "8d", 0.1356, 0.5541, 0.9915], ["Cl", "4c", 0.118, 0.25, 0.4447], ["Cl", "8d", 0.1767, 0.0164, 0.6691]], "relaxed_in": "r²SCAN+rVV10", "starting_structure": "a calculated one from the Materials Project", "slab": {"atoms": 72, "thickness_A": 21.0, "surface_cell": {"a": 6.9, "b": 12.47, "gamma": 90.0}}}, "values": {"surface_energy_J_per_m2": 0.23, "ionisation_energy_eV": 6.28, "electron_affinity_eV": 3.63, "ionisation_energy_hse06_eV": 6.87, "electron_affinity_hse06_eV": 3.28, "gap_at_face_eV": 2.36, "filled_surface_states_above_valence_top_eV": 0.3, "tensile_surface_stress_averaged_over_directions_N_per_m": 0.1, "outer_atoms_move_out_from_slab_middle_A": {"Cs": -0.13}}, "ground_state": {"method": "r²SCAN+rVV10", "program": "dft", "energy_above_hull_meV_per_atom": 0, "magnetic_order": "none"}, "run_times": {"this_property": ["The learned potential PET-OMat, first guess at the structure, which DFT may not use (36 atoms): 15 s on 4 vCPUs (AMD EPYC).", "The learned potential PET-OMat, screening and relaxations of candidate slabs, 4 runs: from 1.9 min (at most 128 atoms, 1 face) to 14 min (at most 128 atoms, 13 faces) on 16 vCPUs, summing to 23 min.", "r²SCAN+rVV10 relaxation in a fixed cell, 7 runs (cell with vacuum): from 26 s (36 atoms, 6 k-points, 7 steps) to 66 s (72 atoms, 6 k-points, 7 steps) on 16 vCPUs (AMD EPYC), summing to 5.2 min.", "r²SCAN+rVV10 single point, 10 runs: from 8 s (36 atoms, 18 k-points) to 45 s (72 atoms, 2 k-points, cell with vacuum) on 16 vCPUs, summing to 4.2 min.", "r²SCAN+rVV10 single point, 3 runs (36 atoms): from 20 s (12 k-points) to 26 s (4 k-points, cell with vacuum) on 4 vCPUs (AMD EPYC), summing to 66 s.", "r²SCAN+rVV10 single point with band energies, 5 runs: from 9 s (36 atoms, 18 k-points, bands at 1 k-point) to 1.8 min (108 atoms, 6 k-points, bands at 14 k-points, cell with vacuum) on 16 vCPUs, summing to 4.9 min.", "HSE06 single point with band energies (36 atoms, 12 k-points, bands at 4 k-points): 39 s on 32 vCPUs (Intel Xeon).", "HSE06 single point, 3 runs (cell with vacuum): from 28 s (36 atoms, 2 k-points) to 86 s (36 atoms, 4 k-points) on 16 vCPUs, summing to 3.0 min.", "Together these used 11 vCPU-hours.", "These runs were for 4 cuts of its faces together."]}}